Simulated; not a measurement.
{"formula": "HfRu4Ga3", "space_group": "Pmmm", "property": "plasma frequency and Fermi velocity", "method": {"name": "r²SCAN", "program": "The DFT code and BoltzTraP2 26.3.1", "known_error": "In our tests on 28 metals, its plasma frequencies missed the measured ones by 13% in the median and were mostly too high, most of all in the magnets Fe and FeSn, at 1.7 and 2.6 times the measured."}, "notes": ["BoltzTraP2 interpolated the bands from 770 irreducible k-points. The sums over the Fermi surface are at 300 K, without spin–orbit coupling. The plasma frequency is Drude's, unscreened. All electrons are taken to have one mean free path λ, which isn't calculated. Correlations that make electrons heavier are left out."], "structure": {"cell": {"a": 3.124, "b": 4.295, "c": 8.537}, "sites": [["Hf", "1a", 0, 0, 0], ["Ru", "1f", 0.5, 0.5, 0], ["Ru", "1h", 0.5, 0.5, 0.5], ["Ru", "2s", 0.5, 0, 0.2609], ["Ga", "1c", 0, 0, 0.5], ["Ga", "2r", 0, 0.5, 0.2516]], "relaxed_in": "r²SCAN", "starting_structure": "a calculated one from the Alexandria database"}, "values": {"plasma_frequency_eV": 4.8, "rms_fermi_velocity_1e5_m_per_s": 4.15, "resistivity_times_mean_free_path_1e-16_ohm_m2": 10.6, "lowest_plasma_frequency_eV": 3.67, "highest_plasma_frequency_eV": 6.03, "resistivity_times_mean_free_path_along_best_axis_1e-16_ohm_m2": 6.89, "resistivity_times_mean_free_path_along_worst_axis_1e-16_ohm_m2": 16.6}, "ground_state": {"method": "r²SCAN", "program": "dft", "energy_above_hull_meV_per_atom": 34, "magnetic_order": "none"}, "notes_on_the_results": {"notes": ["The plasma frequency is 6.03 eV along a, 4.39 along b and 3.67 along c, with a root mean square of 4.80. On their own k-mesh, these sums have 0.73 states per eV and atom at the Fermi level.", "The resistivity times λ is 6.89 × 10⁻¹⁶ Ω m² along a, 12.7 along b and 16.6 along c, with a harmonic mean of 10.6."]}, "run_times": {"this_property": ["r²SCAN single point with band energies (8 atoms, 378 k-points, bands at 120 k-points): 17 s on 4 vCPUs (AMD EPYC).", "r²SCAN single point with band energies, 4 runs (8 atoms, 378 k-points): from 7 s (bands at 320 k-points) to 14 s (bands at 770 k-points) on 16 vCPUs (AMD EPYC), summing to 45 s.", "BoltzTraP2, band interpolation and Boltzmann transport, 3 runs (8 atoms, 6 bands): from 7 s (120 irreducible k-points) to 8 s (770 irreducible k-points) on 4 vCPUs (AMD EPYC), summing to 22 s.", "Together these used 15 vCPU-minutes."]}}